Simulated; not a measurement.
{"formula": "Sr3Ta4O12F2", "space_group": "R-3m", "property": "refractive index and optical absorption", "method": {"name": "r²SCAN by independent particles, moved to HSE06's gap, without excitons, local fields, phonons or spin–orbit coupling", "program": "dft", "known_error": "In our tests on 54 crystals with direct gaps over 1.2 eV, it missed the refractive index measured below the gap by 3% on average, while Abbe numbers were about a quarter too high, and absorption near the edge was often only half the measured."}, "notes": ["The onsets share the error of HSE06's gap. In our tests on 35 oxides of early transition metals to which it gave over 4 eV, HSE06's gap was always wider than the measured one, mostly an edge of absorption, by 1.0 eV on average.", "Coordinates of k are in the reciprocal axes of the conventional cell.", "The remaining notes are on the crystal's structure and ground state.", "In a wide-gap oxide of Ti, V, Nb, Ta, Mo or W, the gap in r²SCAN is typically 0 to 15% below the measured edge of absorption, by our tests."], "caution": "Some of these results are doubtful; see the notes after them.", "values": {"refractive_index_at_long_wavelengths": 1.97, "electronic_permittivity": 3.87, "refractive_index_at_589_nm": 2.01, "refractive_index_at_589_nm_by_polarisation": {"across c": 2.03, "along c": 1.97}, "birefringence_at_long_wavelengths": 0.057, "birefringence_at_589_nm": 0.066, "abbe_number": 30, "onset_of_direct_absorption_at_1_per_μm_eV": 5.35, "onset_above_band_gap_eV": 0.39, "onset_of_direct_absorption_at_10_per_μm_eV": 5.81, "direct_absorption_at_589_nm_per_μm": 0, "efficiency_of_an_ideal_solar_cell_0.5_μm_thick_by_direct_absorption_percent": 0.0}, "structure": {"cell": {"a": 7.529, "c": 18.01}, "sites": [["Sr", "9d", 0.5, 0, 0.5], ["Ta", "3b", 0, 0, 0.5], ["Ta", "9e", 0.5, 0, 0], ["O", "18h", 0.121, 0.879, 0.6892], ["O", "18h", 0.1277, 0.8723, 0.4404], ["F", "6c", 0, 0, 0.1238]], "relaxed_in": "r²SCAN", "starting_structure": "a calculated one from the Materials Project"}, "ground_state": {"method": "r²SCAN", "program": "dft", "energy_above_hull_meV_per_atom": 23, "magnetic_order": "none"}, "notes_on_the_results": {"notes": ["Every transition is moved up by 1.09 eV, which makes the least direct gap 5.25 eV, as in HSE06. The band gap in HSE06 is 4.96 eV, and without phonons nothing is absorbed between the two.", "The transition across r²SCAN's least direct gap, at the zone-boundary point k = (0.5, 0, 0.5), is weak: its Kane energy 2|p|²/m is 0.13 eV, as a mean over polarisations (0.20 across c and 0.00 along c). The first transition at that point whose mean Kane energy is 1 eV or more lies 0.66 eV higher.", "Some polarisation reaches 1 per μm at 5.32 eV, and at 5.53 eV all of them do, a spread of 0.21 eV. By axis, it is first reached at 5.32 eV across c and 5.53 eV along c.", "Up to 12 eV, the mean ε₂, smoothed, has a peak of 11 at 6.5 eV.", "Spin–orbit coupling, which is left out, narrows the least direct gap by 0.15 eV, and may move the onsets by as much."]}, "run_times": {"this_property": ["HSE06 single point with band energies (21 atoms, 16 k-points, bands at 5 k-points): 21 s on 16 vCPUs (AMD EPYC).", "r²SCAN single point with independent-particle optics, 2 runs (21 atoms, 4×4×4 k-mesh): 29 s (1 k-point for the optics, 72 empty bands) and 8.4 min (99 empty bands) on 4 vCPUs (AMD EPYC).", "Together these used 41 vCPU-minutes."]}}